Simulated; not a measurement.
{"formula": "Ti2CTe2", "space_group": "P-3m1", "property": "electric field gradients and quadrupole couplings", "method": {"name": "r²SCAN+rVV10", "program": "dft", "known_error": "In our tests on 74 crystals, 83 quadrupole couplings of various elements lay typically 10% from the measured ones, and within 25% four times in five, though small ones can be far off."}, "notes": ["The gradients are for atoms at rest. Vzz is the tensor's principal value of largest size. A coupling is the size of eQVzz/h, for the isotope's tabulated quadrupole moment Q (Stone, IAEA, INDC(NDS)-0833, 2021).", "Spin–orbit coupling is left out, which can move the gradients at and beside Te. In our tests it moved some heavy elements' by next to nothing, and Bi's in Bi₂Se₃ by over half."], "caution": "Some of these results are doubtful; see the notes after them.", "values": {"sites": {"Ti": {"Vzz_1e21_V_per_m2": -0.32, "asymmetry": 0.0, "Vzz_axis": "along c", "isotope": "49Ti", "quadrupole_coupling_size_MHz": 1.92, "highest_NQR_line_MHz": 0.411}, "C": {"Vzz_1e21_V_per_m2": 0.0}, "Te": {"Vzz_1e21_V_per_m2": -28.9, "asymmetry": 0.0}}}, "structure": {"cell": {"a": 3.31, "c": 9.965}, "sites": [["Ti", "2d", "1/3", "2/3", 0.1098], ["C", "1a", 0, 0, 0], ["Te", "2d", "1/3", "2/3", 0.6834]], "relaxed_in": "r²SCAN+rVV10", "starting_structure": "a calculated one from the Alexandria database"}, "ground_state": {"method": "r²SCAN+rVV10", "program": "dft", "energy_above_hull_meV_per_atom": 133, "magnetic_order": "none"}, "notes_on_the_results": {"notes": ["At C, Vzz is under 0.005 in size, and is counted as zero.", "At Te, a coarser mesh of k-points may change the gradient by up to a quarter, or by 0.04 × 10²¹ V/m² where it is small."]}, "run_times": {"this_property": ["r²SCAN+rVV10 single point with electric field gradients, 2 runs (5 atoms): 7 s (2,541 k-points) and 14 s (5,292 k-points) on 16 vCPUs (Intel Xeon)."]}}